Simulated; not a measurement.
{"formula": "CoNiCu2", "space_group": "R3m", "property": "Bader charges", "method": {"name": "r²SCAN, with Bader's analysis of the density", "program": "our DFT code", "known_error": "In our tests on over 100 crystals, our DFT code's and VASP's mean charges of an element differed by 0.01 e in the median, and by about 0.3 e at most, in perchlorates, where our DFT code's match a calculation with all the electrons."}, "notes": ["A Bader charge is not an oxidation state: in a salt it's usually smaller, and in an alloy it also counts how the atoms share the space.", "Our own script averages the atoms' charges, and gives any maximum of the density on a bond between two like atoms of a non-metal or metalloid to those atoms.", "Electrons between the atoms, as in an electride, count as an atom's unless the density has a maximum there.", "The remaining notes are on the crystal's structure and ground state.", "r²SCAN puts the magnetic metals Cr, Fe and Co too low in energy beside many of their compounds, so one that has been made can seem unstable, most of all where that element is among its competing phases.", "r²SCAN can give a metal moments that are too large, or that the real one lacks, and can choose the wrong order."], "caution": "The crystal's structure or ground state is in some doubt; see the notes after the results.", "structure": {"cell": {"a": 2.486, "c": 24.808}, "sites": [["Co", "3a", 0, 0, 0], ["Ni", "3a", 0, 0, 0.2528], ["Cu", "3a", 0, 0, 0.5027], ["Cu", "3a", 0, 0, 0.7517]], "relaxed_in": "r²SCAN", "starting_structure": "a calculated one from the Alexandria database"}, "values": {"mean_charges_e": {"Co": 0.1, "Ni": -0.08, "Cu": -0.01}, "mean_basin_volumes_Å3": {"Co": 10.9, "Ni": 11.0, "Cu": 11.1}}, "ground_state": {"method": "r²SCAN", "program": "our DFT code", "energy_above_hull_meV_per_atom": 64, "magnetic_order": "ferromagnetic", "kind_of_order_is_decided_in_this_method": false}, "notes_on_the_results": {"notes": ["The remaining notes are on the crystal's structure and ground state.", "The magnetic order is undecided, since the lowest states are too close to rank with confidence."]}, "run_times": {"this_property": ["Our DFT code, r²SCAN single point with Bader charges (4 atoms, 5,400 k-points, spin-polarised): 29 s on 16 vCPUs (AMD EPYC)."]}}